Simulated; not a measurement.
{"formula": "HoP", "space_group": "Fm-3m", "property": "relaxed structure and formation energy", "method": {"name": "r²SCAN", "program": "our DFT code", "known_error": "On compounds of trivalent lanthanides with 4f in the core in our tests, it missed measured volumes by 1.5% and five formation enthalpies by 0.1 eV per atom on average. Its competing phases and elements may have used any of our builds. Put on one zero, their energies agreed within 0.13 meV per atom in nine of ten, but about one magnetic run in fifty ended in another state."}, "notes": ["A learned potential took the relaxation's first steps, and DFT finished it. No distortion of lower symmetry was looked for, except any that an order of spins or orbitals brings, so the crystal may be unstable against one.", "The hull is built from a list of measured and predicted phases of these elements, in the same method. Most of those were relaxed by a learned potential and then loosely by DFT, which in a few left the potential's cell as it was.", "The states at the Fermi level are averaged over about 0.1 eV.", "Our list of phases has no other structure of this formula, so none was compared.", "Ho is calculated as trivalent, with its 4f electrons held in the core, so their moment and levels are left out. Its PAW file is pslibrary's, regenerated with an added f projector that was set by agreement with VASP."], "structure": {"cell": {"a": 5.634}, "sites": [["Ho", "4a", 0, 0, 0], ["P", "4b", 0.5, 0.5, 0.5]], "relaxed_in": "r²SCAN", "before_relaxation": {"source": "a measured one from the Crystallography Open Database", "space_group": "Fm-3m", "cell": {"a": 5.62}, "sites": [["Ho", "4a", 0, 0, 0], ["P", "4b", 0.5, 0.5, 0.5]]}}, "values": {"formation_energy_eV_per_atom": -1.866, "energy_above_hull_meV_per_atom": 0, "band_gap_eV": 0.0, "states_at_fermi_level_per_eV_per_atom": 0.08, "unenhanced_sommerfeld_coefficient_mJ_per_K2_per_mol_of_atoms": 0.19, "density_g_per_cm3": 7.28, "volume_Å3_per_atom": 22.35, "magnetic_order_without_4f_moments": "none", "dimensions_of_bonding": 3, "is_polar": false, "nearest_neighbours_Å": {"Ho–P": 2.82}, "neighbours": {"Ho": "6 P at 2.82 Å [HoP₆ octahedron]", "P": "6 Ho at 2.82 Å"}, "shortest_distances_of_other_pairs_Å": {"Ho–Ho": 3.98}, "lowest_mixture_of_other_formulas": [{"formula": "Ho6P5", "space_group": "C2/m", "share_of_atoms": 0.786, "formation_energy_eV_per_atom": -1.695, "structure_is_from": "Alexandria"}, {"formula": "HoP2", "space_group": "P2_1/c", "share_of_atoms": 0.214, "formation_energy_eV_per_atom": -1.208, "structure_is_by_analogy": true}], "energy_above_that_mixture_meV_per_atom": -275}, "measured": ["Measured at an unlisted temperature: a = 5.620 Å (Child et al., Physical Review 131, 922, 1963; COD 1537718). The relaxed volume is 0.8% larger.", "The measured Curie temperature is 5.5 K, by neutron diffraction (Wilkinson et al., Journal of the Physical Society of Japan, 1962). The calculation holds the 4f electrons of Ho in the core, and so leaves out their moments.", "Measured: density 7.304 g/cm³ (X-ray).", "Measured: volume 22.19 Å³/atom (diffraction).", "Measured: volume 22.26 Å³/atom (diffraction)."], "notes_on_the_results": {"notes": ["Through its 6 P, Ho shares edges with 12 Ho, and corners with 6 Ho (Ho–P–Ho 180°).", "The formation energy is relative to hcp Ho (with weak ferromagnetic 5d moments in r²SCAN; another order or stacking of that metal may lie slightly lower) and black P (measured enthalpies usually start from red P or else from white P, which lies higher).", "The relaxed crystal is itself among the listed phases, one from the Materials Project, and the Materials Project or the COD lists a sample in its space group.", "Formation energies here have false steps from one lanthanide to the next. The energy above the hull mostly cancels these steps. These calculations overstate the lanthanides' contraction.", "No lower state came from starting with parallel spins.", "Its electrons could fill whole bands, but these overlap the next by at least 0.70 eV.", "In r²SCAN the crystal came out without moments, but a metal with much Ho can have a lower state with weak 5d moments, as the element has. Its formation energy, and any height above the hull, would then be slightly too high."]}, "run_times": {"relaxation_and_ground_state": ["Our DFT code, r²SCAN single point, 4 runs (2 atoms): from 4 s (6×6×6 k-mesh, spin-polarised) to 6 s (11×11×11 k-mesh, light settings) on 4 vCPUs, summing to 20 s.", "Our DFT code, r²SCAN relaxation, 2 runs (2 atoms): 6 s (13×13×13 k-mesh, 5 steps) and 11 s (17×17×17 k-mesh, 6 steps) on 4 vCPUs.", "Our DFT code, r²SCAN single point with band energies (2 atoms, 1,024 k-points, bands at 177 k-points): 5 s on 4 vCPUs (AMD EPYC).", "Together these used 2.8 vCPU-minutes."]}}